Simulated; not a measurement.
{"material": "VAu₂ on InGaP₂(001)", "family": "metallic compounds on III–V and II–VI semiconductors", "design": {"semiconductor": "InGaP2", "face": "(001)", "contact": "VAu2"}, "name": "VAu₂ on InGaP₂(001)", "semiconductor": "InGaP2", "semiconductor_face": "(001)", "contact": "VAu2", "contact_structure": "relaxed from COD 1510476", "contact_space_group": "Cmcm", "spin": "none, so any magnetic order is left out", "terminating_element": null, "segregated_element": null, "method": "Periodic cells of alternating semiconductor and contact, each with two interfaces and its own orientation of the contact, which takes the strain. The learned potential PET-MAD chose each cell's endings and arrangement. Our DFT code then relaxed all but the semiconductor's middle in r²SCAN (PAW, 480 eV). A barrier joins r²SCAN's Fermi level to the bulk's HSE06 band edges through the electrostatic potential in that middle, with spin–orbit coupling in the valence edge. It and the interface energy are means of the cell's two interfaces. The interface energy is against the bulk semiconductor and the strained contact, whose strain energy is the learned potential's, at the chemical potentials given, which are in the middle of any range that is left free, and against the pure element for any added atoms. That with no reservoir has each cell at the potentials that favour it least, of those that the two crystals allow with the difference between the two mixed elements held as given. A relaxation has settled once its forces are under 0.12 eV/Å and the next step promises under 0.03 eV, or once they are under 0.35 eV/Å and two steps have gained under 0.03 eV.", "check_against_measurements": {"summary": "This method failed its comparison with measurements on such contacts. Against 47 published barriers of cleanly laid contacts on III–V crystals, nearly all pure metals and two on an antimony-covered face, it was 0.30 eV off (root mean square), and 0.19 eV too low on average. The difference between two contacts on one crystal was 0.22 eV off, which is worse than the 0.17 eV of predicting none, though the difference between two semiconductors under one metal did beat that. These compounds, the ordered alloys and interface energies are unchecked. So these values are this method's, and aren't known to be a real contact's.", "properties": {}}, "notes": ["every interface is clean and at 0 K; the search lets the outer 3 to 4 Å of each crystal mix, which for a reactive metal can take up most or all of the contact, as that may be only 11 Å thick", "the search is short and can miss the lowest arrangement, and the barriers have no image lowering or band bending", "the k-mesh is shifted to leave out the zone's centre, so states at a band's very edge aren't sampled; a negative barrier means that the Fermi level lies in the band, and its size is rough", "VASP supplied the band edges' small steps from the k-mesh to the true extrema, and the spin–orbit shift", "the two mixed elements' chemical potentials differ as the energies of formation of InP and GaP do, or as nearly as the contact allows", "InGaP₂ is an ordered crystal, which stands for the alloy with equal parts"], "caution": "Some of these results are doubtful; see the notes after them.", "electron_barrier_eV": 0.98, "hole_barrier_eV": 0.75, "hse06_band_gap_eV": 1.73, "interface_energy_J_per_m2": 0.63, "interface_energy_with_no_reservoir_J_per_m2": 0.77, "values_are": "means over the cells", "cells_without_a_result": 1, "barrier_standard_error_eV": 0.1, "barrier_standard_error_is": "from the 0.14 eV by which such a contact's cells usually scatter", "chemical_potentials_against_the_elements_eV": {"In": -0.35, "Ga": -0.64, "P": -0.35, "V": 0.02, "Au": 0.02}, "cells": [{"contact_face": "(310)", "contact_strains_percent": [5.9, -3.6], "area_angstrom2": 80.1, "formula": "Au44Ga20In21P45V21", "electron_barrier_eV": 0.97, "hole_barrier_eV": 0.77, "interface_energy_J_per_m2": 0.54, "rough_electron_barriers_at_the_semiconductors_upper_and_lower_faces_from_the_field_in_its_middle_eV": [0.8, 1.13], "k_mesh": [4, 4, 1], "largest_force_eV_per_angstrom": 0.09, "relaxation_settled": true, "thickest_mixed_layer_angstrom": 4.1, "contact_atoms": 65, "contact_atoms_over_3.6_angstrom_from_the_semiconductors": 24, "structure_from_the_learned_potential": {"lattice_angstrom": [[4.002, 8.004, 0.0], [-8.004, 4.002, 0.0], [5.137, 0.445, 38.002]], "species": ["V", "Au", "V", "Au", "Au", "P", "Au", "Au", "P", "Au", "V", "V", "V", "P", "Au", "Au", "P", "V", "V", "Au", "V", "P", "Au", "Au", "Au", "Au", "Au", "In", "In", "In", "In", "In", "P", "P", "P", "P", "P", "Ga", "Ga", "Ga", "Ga", "Ga", "P", "P", "P", "P", "P", "In", "In", "In", "In", "In", "P", "P", "P", "P", "P", "Ga", "Ga", "Ga", "Ga", "Ga", "P", "P", "P", "P", "P", "In", "In", "In", "In", "In", "P", "P", "P", "P", "P", "Ga", "Ga", "Ga", "Ga", "Ga", "P", "P", "P", "P", "P", "In", "In", "In", "In", "In", "P", "P", "P", "P", "P", "Ga", "Ga", "Ga", "Ga", "Ga", "Au", "P", "P", "Au", "P", "Au", "Au", "Au", "P", "V", "P", "V", "In", "Au", "Au", "Au", "V", "Au", "Au", "Au", "Au", "V", "V", "Au", "Au", "Au", "Au", "V", "V", "V", "V", "Au", "Au", "Au", "Au", "Au", "Au", "Au", "Au", "V", "V", "V", "V", "Au", "Au", "Au", "Au", "Au", "Au"], "cartesian_positions_angstrom": [[-4.955, 6.913, -16.312], [-6.397, 4.385, -16.357], [-0.942, 5.26, -16.055], [-1.712, 2.5, -16.031], [1.793, 5.241, -15.478], [-3.171, 5.723, -15.39], [-0.626, 10.226, -15.253], [-2.004, 7.86, -15.219], [-6.588, 6.496, -14.816], [2.898, 7.813, -14.866], [-0.36, 3.91, -14.141], [-4.857, 4.676, -14.158], [-4.487, 7.292, -13.967], [-2.746, 3.128, -13.848], [-0.002, 6.633, -13.766], [-3.283, 9.679, -13.435], [-7.143, 4.155, -13.464], [-2.345, 5.366, -13.19], [-1.022, 1.747, -13.026], [1.798, 5.011, -12.519], [-6.569, 6.256, -12.49], [-4.353, 5.7, -12.155], [-1.392, 8.055, -11.848], [1.389, 7.95, -11.755], [-0.622, 3.924, -11.423], [-4.036, 8.127, -11.105], [-3.802, 11.972, -11.064], [-2.015, 5.924, -10.095], [-2.074, 10.046, -10.013], [-1.919, 1.963, -9.996], [2.084, 5.972, -9.894], [-6.103, 5.96, -9.785], [0.004, 10.032, -8.468], [-3.97, 10.006, -8.246], [-3.971, 5.991, -8.384], [-0.02, 6.013, -8.417], [-0.073, 2.014, -8.211], [-3.982, 3.989, -7.07], [-3.987, 7.977, -7.004], [-0.007, -0.001, -6.942], [-0.016, 4.056, -7.006], [0.004, 8.022, -7.106], [-5.97, 3.998, -5.712], [2.002, 4.0, -5.712], [1.963, 8.005, -5.71], [-2.014, 4.01, -5.711], [-1.97, 7.999, -5.732], [-2.001, 10.005, -4.164], [-6.003, 6.003, -4.164], [2.001, 6.003, -4.164], [-2.001, 2.001, -4.164], [-2.001, 6.003, -4.164], [0.0, 10.005, -2.616], [-4.002, 6.003, -2.616], [-4.002, 10.005, -2.616], [0.0, 2.001, -2.616], [0.0, 6.003, -2.616], [-4.002, 4.002, -1.308], [-4.002, 8.004, -1.308], [0.0, 0.0, -1.308], [0.0, 4.002, -1.308], [0.0, 8.004, -1.308], [-6.003, 4.002, 0.0], [2.001, 4.002, 0.0], [2.001, 8.004, 0.0], [-2.001, 4.002, 0.0], [-2.001, 8.004, 0.0], [-2.001, 10.005, 1.549], [-6.003, 6.003, 1.549], [2.001, 6.003, 1.549], [-2.001, 2.001, 1.549], [-2.001, 6.003, 1.549], [0.0, 10.005, 3.098], [-4.002, 6.003, 3.098], [-4.002, 10.005, 3.098], [0.0, 2.001, 3.098], [0.0, 6.003, 3.098], [-4.002, 4.002, 4.406], [-4.002, 8.004, 4.406], [0.0, 0.0, 4.406], [0.0, 4.002, 4.406], [0.0, 8.004, 4.406], [-5.997, 3.99, 5.709], [2.008, 4.017, 5.707], [2.0, 8.008, 5.73], [-2.005, 3.983, 5.698], [-2.004, 7.998, 5.728], [-6.024, 6.007, 7.228], [-2.03, 5.971, 7.239], [-1.96, 2.016, 7.281], [-2.016, 10.003, 7.281], [2.031, 6.008, 7.278], [-0.018, 5.881, 8.767], [-4.028, 6.005, 8.803], [0.036, 1.944, 8.846], [0.044, 9.946, 8.873], [-3.998, 10.066, 8.876], [-4.513, 3.974, 9.932], [-0.205, 7.791, 10.089], [0.138, 3.947, 10.144], [-4.011, 8.03, 10.13], [3.957, 8.004, 10.347], [1.572, 9.17, 11.168], [-2.091, 7.782, 11.445], [2.066, 4.462, 11.473], [-6.03, 4.314, 11.812], [-1.384, 3.234, 11.876], [-2.133, 5.544, 12.229], [2.446, 6.795, 12.337], [-1.212, 9.588, 12.749], [-6.313, 6.811, 12.874], [-0.288, 1.476, 13.046], [-4.175, 4.129, 13.362], [-2.137, 3.327, 14.194], [-0.413, 6.123, 14.23], [-3.269, 10.814, 14.256], [1.02, 8.724, 14.247], [-4.513, 8.067, 14.423], [-5.884, 5.251, 14.532], [0.552, 3.556, 14.984], [-3.187, 5.709, 15.216], [-1.812, 8.378, 15.233], [2.122, 6.328, 15.251], [-4.509, 2.891, 15.21], [-0.477, 0.984, 15.235], [-2.457, 2.068, 16.717], [-6.514, 3.989, 16.8], [-1.082, 4.859, 16.826], [-5.186, 6.808, 16.88], [0.17, 7.381, 16.934], [-3.884, 9.304, 16.856], [-2.467, 7.168, 17.604], [1.54, 5.131, 17.648], [-1.218, 9.627, 17.673], [2.805, 7.616, 17.648], [-3.85, 4.296, 17.606], [0.15, 2.389, 17.637], [-0.51, 6.122, 19.231], [-4.471, 8.077, 19.286], [0.935, 8.838, 19.328], [-3.122, 10.874, 19.392], [-1.845, 3.347, 19.28], [-5.868, 5.364, 19.23], [-4.429, 3.14, 20.029], [-0.383, 1.221, 20.102], [-3.265, 5.632, 19.938], [0.852, 3.626, 20.078], [-1.875, 8.433, 20.194], [2.157, 6.322, 20.113], [-2.464, 2.241, 21.663], [-6.269, 4.296, 21.656]]}, "structure_relaxed_in_r2scan": {"lattice_angstrom": [[4.002, 8.004, 0.0], [-8.004, 4.002, 0.0], [5.508, 0.477, 38.074]], "species": ["V", "Au", "V", "Au", "Au", "P", "Au", "Au", "P", "Au", "V", "V", "V", "P", "Au", "Au", "P", "V", "V", "Au", "V", "P", "Au", "Au", "Au", "Au", "Au", "In", "In", "In", "In", "In", "P", "P", "P", "P", "P", "Ga", "Ga", "Ga", "Ga", "Ga", "P", "P", "P", "P", "P", "In", "In", "In", "In", "In", "P", "P", "P", "P", "P", "Ga", "Ga", "Ga", "Ga", "Ga", "P", "P", "P", "P", "P", "In", "In", "In", "In", "In", "P", "P", "P", "P", "P", "Ga", "Ga", "Ga", "Ga", "Ga", "P", "P", "P", "P", "P", "In", "In", "In", "In", "In", "P", "P", "P", "P", "P", "Ga", "Ga", "Ga", "Ga", "Ga", "Au", "P", "P", "Au", "P", "Au", "Au", "Au", "P", "V", "P", "V", "In", "Au", "Au", "Au", "V", "Au", "Au", "Au", "Au", "V", "V", "Au", "Au", "Au", "Au", "V", "V", "V", "V", "Au", "Au", "Au", "Au", "Au", "Au", "Au", "Au", "V", "V", "V", "V", "Au", "Au", "Au", "Au", "Au", "Au"], "cartesian_positions_angstrom": [[-5.352, 7.048, -16.5], [-6.781, 4.586, -16.451], [-1.181, 5.672, -16.12], [-1.918, 2.972, -16.154], [1.619, 5.466, -15.732], [-3.392, 6.196, -15.55], [-0.726, 10.654, -15.308], [-2.01, 8.182, -15.246], [-6.866, 6.901, -14.889], [2.592, 7.986, -14.858], [-0.532, 4.38, -14.252], [-5.07, 5.207, -14.21], [-4.699, 7.726, -14.222], [-2.89, 3.521, -13.965], [0.023, 6.967, -13.899], [-3.174, 10.111, -13.756], [-7.373, 4.565, -13.744], [-2.519, 5.795, -13.35], [-1.272, 1.958, -13.067], [1.549, 5.184, -12.426], [-6.928, 6.547, -12.584], [-4.548, 6.361, -12.229], [-1.277, 8.097, -11.76], [1.547, 7.992, -11.811], [-1.004, 4.152, -11.59], [-3.902, 8.694, -11.508], [-3.237, 11.814, -11.417], [-2.041, 6.086, -10.036], [-2.015, 10.026, -9.824], [-1.878, 2.005, -10.077], [2.101, 6.106, -9.854], [-6.07, 5.685, -9.867], [0.096, 10.027, -8.424], [-3.99, 9.992, -8.189], [-4.008, 5.994, -8.394], [-0.013, 6.024, -8.388], [-0.034, 2.009, -8.277], [-3.969, 3.996, -7.07], [-4.036, 7.96, -6.994], [-0.001, 0.026, -6.954], [-0.011, 4.035, -7.036], [0.009, 8.024, -7.079], [-5.964, 4.006, -5.716], [1.973, 3.996, -5.705], [1.978, 8.01, -5.705], [-2.002, 4.008, -5.718], [-1.992, 7.997, -5.738], [-2.001, 10.005, -4.164], [-6.003, 6.003, -4.164], [2.001, 6.003, -4.164], [-2.001, 2.001, -4.164], [-2.001, 6.003, -4.164], [0.0, 10.005, -2.616], [-4.002, 6.003, -2.616], [-4.002, 10.005, -2.616], [0.0, 2.001, -2.616], [0.0, 6.003, -2.616], [-4.002, 4.002, -1.308], [-4.002, 8.004, -1.308], [0.0, 0.0, -1.308], [0.0, 4.002, -1.308], [0.0, 8.004, -1.308], [-6.003, 4.002, 0.0], [2.001, 4.002, 0.0], [2.001, 8.004, 0.0], [-2.001, 4.002, 0.0], [-2.001, 8.004, 0.0], [-2.001, 10.005, 1.549], [-6.003, 6.003, 1.549], [2.001, 6.003, 1.549], [-2.001, 2.001, 1.549], [-2.001, 6.003, 1.549], [0.0, 10.005, 3.098], [-4.002, 6.003, 3.098], [-4.002, 10.005, 3.098], [0.0, 2.001, 3.098], [0.0, 6.003, 3.098], [-4.002, 4.002, 4.406], [-4.002, 8.004, 4.406], [0.0, 0.0, 4.406], [0.0, 4.002, 4.406], [0.0, 8.004, 4.406], [-5.99, 3.961, 5.72], [2.011, 4.021, 5.697], [1.996, 8.021, 5.719], [-2.015, 3.994, 5.702], [-2.004, 8.022, 5.74], [-5.998, 6.002, 7.197], [-2.056, 5.987, 7.239], [-2.006, 2.019, 7.282], [-2.013, 9.997, 7.35], [2.035, 6.017, 7.257], [-0.022, 5.879, 8.728], [-4.045, 6.016, 8.813], [0.04, 1.974, 8.762], [0.066, 9.953, 8.952], [-4.038, 10.11, 8.9], [-4.475, 4.01, 10.039], [-0.189, 7.737, 10.114], [0.09, 3.934, 10.081], [-4.031, 8.057, 10.104], [3.955, 8.118, 10.294], [1.638, 9.089, 11.192], [-2.116, 7.766, 11.397], [1.998, 4.42, 11.417], [-6.114, 4.211, 11.85], [-1.413, 3.219, 11.832], [-2.169, 5.512, 12.116], [1.889, 6.612, 12.408], [-1.366, 9.458, 12.891], [-6.382, 6.896, 12.933], [-0.301, 1.507, 13.084], [-4.25, 4.184, 13.4], [-2.231, 3.327, 14.129], [-0.415, 6.112, 14.106], [-3.329, 10.864, 14.278], [1.006, 8.722, 14.234], [-4.428, 8.158, 14.295], [-5.957, 5.286, 14.524], [0.461, 3.593, 15.028], [-3.258, 5.765, 15.138], [-1.718, 8.234, 15.356], [2.134, 6.261, 15.296], [-4.649, 2.831, 15.219], [-0.535, 1.015, 15.225], [-2.558, 2.15, 16.664], [-6.54, 4.037, 16.789], [-1.193, 5.026, 16.757], [-5.33, 6.959, 16.722], [0.382, 7.387, 16.901], [-3.728, 9.285, 16.786], [-2.769, 7.164, 17.626], [1.295, 5.207, 17.654], [-1.182, 9.526, 17.735], [2.894, 7.542, 17.665], [-3.965, 4.46, 17.565], [-0.017, 2.453, 17.589], [-0.654, 6.318, 19.159], [-4.666, 8.146, 19.157], [1.092, 8.898, 19.232], [-2.984, 10.924, 19.345], [-2.006, 3.622, 19.165], [-6.066, 5.65, 19.119], [-4.172, 3.1, 19.898], [-0.15, 1.176, 20.054], [-3.504, 5.705, 20.027], [0.621, 3.787, 20.012], [-2.103, 8.428, 20.251], [2.07, 6.328, 20.083], [-2.214, 2.355, 21.524], [-5.989, 4.472, 21.468]]}}, {"contact_face": "(010)", "contact_strains_percent": [6.4, -3.6], "area_angstrom2": 80.1, "formula": "Au44Ga19In20P43V24", "electron_barrier_eV": 0.99, "hole_barrier_eV": 0.74, "interface_energy_J_per_m2": 0.71, "k_mesh": [4, 4, 1], "largest_force_eV_per_angstrom": 0.069, "relaxation_settled": true, "thickest_mixed_layer_angstrom": 2.6, "contact_atoms": 68, "contact_atoms_over_3.6_angstrom_from_the_semiconductors": 36, "structure_from_the_learned_potential": {"lattice_angstrom": [[4.002, 8.004, 0.0], [-8.004, 4.002, 0.0], [4.059, -1.846, 37.28]], "species": ["Au", "Au", "Au", "Au", "Au", "Au", "Au", "Au", "V", "V", "P", "V", "V", "Au", "Au", "P", "Au", "Au", "V", "V", "Au", "V", "V", "Au", "Au", "P", "P", "Au", "P", "In", "In", "In", "In", "In", "P", "P", "P", "P", "P", "Ga", "Ga", "Ga", "Ga", "Ga", "P", "P", "P", "P", "P", "In", "In", "In", "In", "In", "P", "P", "P", "P", "P", "Ga", "Ga", "Ga", "Ga", "Ga", "P", "P", "P", "P", "P", "In", "In", "In", "In", "In", "P", "P", "P", "P", "P", "Ga", "Ga", "Ga", "Ga", "Ga", "P", "P", "P", "P", "P", "In", "In", "In", "In", "In", "P", "P", "P", "P", "P", "Ga", "Ga", "Ga", "Ga", "P", "P", "Au", "P", "Au", "V", "Au", "Au", "V", "Au", "V", "Au", "Au", "Au", "V", "Au", "Au", "Au", "Au", "V", "V", "V", "V", "Au", "Au", "Au", "Au", "Au", "Au", "Au", "Au", "V", "V", "V", "V", "Au", "Au", "Au", "Au", "Au", "Au", "Au", "Au", "V", "V", "V", "V"], "cartesian_positions_angstrom": [[-5.97, 7.496, -16.538], [-3.051, 3.27, -16.466], [-1.792, 5.694, -16.426], [-7.2, 5.047, -16.416], [2.004, 8.704, -15.883], [-1.891, 10.608, -15.866], [-3.456, 8.318, -15.812], [0.96, 6.066, -15.82], [-4.248, 5.686, -15.135], [-0.116, 3.273, -14.924], [-4.348, 3.567, -14.244], [-0.044, 9.153, -14.12], [-2.045, 4.463, -13.981], [-4.536, 10.385, -13.911], [-5.649, 7.587, -13.751], [-1.68, 1.908, -13.754], [-1.908, 7.159, -13.977], [-6.854, 4.899, -13.557], [-1.992, 10.079, -13.125], [-4.016, 5.459, -12.796], [0.433, 5.811, -13.179], [-0.204, 3.246, -12.55], [-3.408, 2.73, -12.277], [1.994, 8.02, -12.048], [-3.649, 8.149, -11.79], [-1.982, 4.5, -11.579], [-5.53, 3.891, -11.567], [-0.805, 8.242, -11.616], [1.874, 3.875, -11.324], [1.976, 6.182, -10.074], [-1.994, 6.42, -9.868], [-2.029, 9.906, -9.833], [-2.03, 1.875, -9.954], [-5.991, 5.841, -9.788], [0.04, 6.036, -8.371], [-4.081, 10.03, -8.373], [-0.057, 1.961, -8.343], [0.015, 10.017, -8.299], [-3.96, 6.003, -8.302], [-3.963, 4.008, -6.996], [-4.033, 8.025, -7.031], [-0.016, -0.018, -7.011], [0.007, 4.027, -7.067], [0.013, 7.994, -7.012], [-6.0, 4.004, -5.725], [1.988, 4.003, -5.726], [2.001, 8.001, -5.702], [-1.966, 4.0, -5.714], [-2.013, 8.008, -5.73], [-2.001, 10.005, -4.164], [-6.003, 6.003, -4.164], [2.001, 6.003, -4.164], [-2.001, 2.001, -4.164], [-2.001, 6.003, -4.164], [0.0, 10.005, -2.616], [-4.002, 6.003, -2.616], [-4.002, 10.005, -2.616], [0.0, 2.001, -2.616], [0.0, 6.003, -2.616], [-4.002, 4.002, -1.308], [-4.002, 8.004, -1.308], [0.0, 0.0, -1.308], [0.0, 4.002, -1.308], [0.0, 8.004, -1.308], [-6.003, 4.002, 0.0], [2.001, 4.002, 0.0], [2.001, 8.004, 0.0], [-2.001, 4.002, 0.0], [-2.001, 8.004, 0.0], [-2.001, 10.005, 1.549], [-6.003, 6.003, 1.549], [2.001, 6.003, 1.549], [-2.001, 2.001, 1.549], [-2.001, 6.003, 1.549], [0.0, 10.005, 3.098], [-4.002, 6.003, 3.098], [-4.002, 10.005, 3.098], [0.0, 2.001, 3.098], [0.0, 6.003, 3.098], [-4.002, 4.002, 4.406], [-4.002, 8.004, 4.406], [0.0, 0.0, 4.406], [0.0, 4.002, 4.406], [0.0, 8.004, 4.406], [-6.027, 4.01, 5.708], [1.989, 4.0, 5.718], [2.005, 8.016, 5.713], [-1.977, 3.983, 5.717], [-1.989, 7.988, 5.707], [-2.035, 10.003, 7.233], [1.958, 6.015, 7.257], [-1.865, 5.985, 7.266], [-6.12, 6.001, 7.28], [-1.946, 1.996, 7.303], [-3.98, 5.919, 8.606], [-4.016, 1.998, 8.757], [-4.05, 9.947, 8.814], [0.072, 5.997, 8.917], [-0.036, 1.986, 8.965], [-4.114, 7.859, 9.916], [-4.046, 3.967, 9.965], [-0.032, 8.028, 10.049], [-4.029, 11.917, 10.111], [-2.122, 7.817, 11.262], [-1.943, 3.929, 11.344], [0.213, 5.26, 11.322], [-6.005, 7.472, 11.367], [-5.901, 4.746, 11.441], [-0.147, 2.376, 11.482], [1.918, 8.257, 11.672], [-2.419, 10.107, 11.743], [-3.295, 5.684, 11.946], [-5.13, 9.312, 13.37], [-6.483, 6.593, 13.404], [-1.073, 7.208, 13.45], [-3.816, 11.882, 13.452], [0.15, 9.812, 13.476], [-2.367, 4.573, 13.592], [-1.106, 2.232, 14.063], [-5.004, 4.347, 14.106], [0.221, 4.812, 14.159], [-3.813, 6.932, 14.204], [1.516, 7.533, 14.313], [-2.493, 9.52, 14.318], [-0.429, 8.526, 15.8], [-4.456, 10.524, 15.753], [-3.083, 3.251, 15.933], [-7.07, 5.257, 15.948], [-1.786, 5.833, 16.016], [-5.82, 7.817, 15.949], [2.234, 8.817, 16.575], [-1.834, 10.83, 16.563], [0.934, 6.275, 16.618], [-3.08, 8.28, 16.62], [-0.434, 3.534, 16.733], [-4.437, 5.536, 16.735], [-2.465, 4.506, 18.271], [-6.44, 6.546, 18.28], [-1.063, 7.287, 18.389], [-5.093, 9.24, 18.36], [0.214, 9.859, 18.303], [-3.829, 11.781, 18.466], [0.202, 4.81, 19.053], [-3.796, 6.819, 19.026], [-1.078, 2.255, 19.041], [-5.098, 4.276, 19.026], [1.539, 7.537, 19.124], [-2.418, 9.52, 19.147], [-0.483, 8.721, 20.597], [-4.668, 10.374, 20.749]]}, "structure_relaxed_in_r2scan": {"lattice_angstrom": [[4.002, 8.004, 0.0], [-8.004, 4.002, 0.0], [3.858, -1.688, 37.221]], "species": ["Au", "Au", "Au", "Au", "Au", "Au", "Au", "Au", "V", "V", "P", "V", "V", "Au", "Au", "P", "Au", "Au", "V", "V", "Au", "V", "V", "Au", "Au", "P", "P", "Au", "P", "In", "In", "In", "In", "In", "P", "P", "P", "P", "P", "Ga", "Ga", "Ga", "Ga", "Ga", "P", "P", "P", "P", "P", "In", "In", "In", "In", "In", "P", "P", "P", "P", "P", "Ga", "Ga", "Ga", "Ga", "Ga", "P", "P", "P", "P", "P", "In", "In", "In", "In", "In", "P", "P", "P", "P", "P", "Ga", "Ga", "Ga", "Ga", "Ga", "P", "P", "P", "P", "P", "In", "In", "In", "In", "In", "P", "P", "P", "P", "P", "Ga", "Ga", "Ga", "Ga", "P", "P", "Au", "P", "Au", "V", "Au", "Au", "V", "Au", "V", "Au", "Au", "Au", "V", "Au", "Au", "Au", "Au", "V", "V", "V", "V", "Au", "Au", "Au", "Au", "Au", "Au", "Au", "Au", "V", "V", "V", "V", "Au", "Au", "Au", "Au", "Au", "Au", "Au", "Au", "V", "V", "V", "V"], "cartesian_positions_angstrom": [[-5.967, 7.36, -16.509], [-3.023, 3.242, -16.472], [-1.737, 5.616, -16.438], [-7.245, 4.961, -16.414], [1.904, 8.698, -15.951], [-1.889, 10.571, -16.0], [-3.509, 8.342, -15.903], [0.956, 6.031, -15.927], [-4.172, 5.65, -15.186], [-0.204, 3.178, -14.945], [-4.486, 3.546, -14.284], [-0.15, 9.141, -14.146], [-2.127, 4.401, -13.977], [-4.678, 10.418, -13.866], [-5.702, 7.592, -13.779], [-1.813, 1.871, -13.785], [-2.05, 7.121, -14.041], [-6.936, 4.947, -13.547], [-2.105, 10.209, -13.145], [-4.035, 5.384, -12.807], [0.322, 5.835, -13.264], [-0.298, 3.232, -12.604], [-3.506, 2.67, -12.301], [1.806, 8.032, -12.029], [-3.751, 7.96, -11.735], [-2.089, 4.472, -11.557], [-5.656, 3.946, -11.55], [-1.017, 8.263, -11.718], [1.813, 3.876, -11.334], [2.007, 6.188, -10.089], [-1.963, 6.405, -9.862], [-1.957, 9.909, -9.802], [-1.967, 1.878, -9.987], [-5.953, 5.862, -9.772], [0.07, 6.033, -8.366], [-4.044, 10.013, -8.382], [-0.026, 1.968, -8.34], [0.082, 10.028, -8.3], [-3.932, 6.004, -8.281], [-3.946, 4.007, -6.984], [-4.016, 8.026, -7.022], [0.002, -0.026, -7.022], [0.019, 4.027, -7.064], [0.031, 7.996, -7.015], [-5.988, 4.003, -5.725], [1.997, 4.005, -5.72], [2.017, 8.001, -5.701], [-1.953, 4.003, -5.706], [-1.994, 8.01, -5.726], [-2.001, 10.005, -4.164], [-6.003, 6.003, -4.164], [2.001, 6.003, -4.164], [-2.001, 2.001, -4.164], [-2.001, 6.003, -4.164], [0.0, 10.005, -2.616], [-4.002, 6.003, -2.616], [-4.002, 10.005, -2.616], [0.0, 2.001, -2.616], [0.0, 6.003, -2.616], [-4.002, 4.002, -1.308], [-4.002, 8.004, -1.308], [0.0, 0.0, -1.308], [0.0, 4.002, -1.308], [0.0, 8.004, -1.308], [-6.003, 4.002, 0.0], [2.001, 4.002, 0.0], [2.001, 8.004, 0.0], [-2.001, 4.002, 0.0], [-2.001, 8.004, 0.0], [-2.001, 10.005, 1.549], [-6.003, 6.003, 1.549], [2.001, 6.003, 1.549], [-2.001, 2.001, 1.549], [-2.001, 6.003, 1.549], [0.0, 10.005, 3.098], [-4.002, 6.003, 3.098], [-4.002, 10.005, 3.098], [0.0, 2.001, 3.098], [0.0, 6.003, 3.098], [-4.002, 4.002, 4.406], [-4.002, 8.004, 4.406], [0.0, 0.0, 4.406], [0.0, 4.002, 4.406], [0.0, 8.004, 4.406], [-6.028, 4.014, 5.713], [1.982, 3.996, 5.728], [2.001, 8.02, 5.704], [-1.98, 3.989, 5.72], [-1.988, 7.989, 5.715], [-2.056, 10.003, 7.238], [1.944, 6.027, 7.255], [-1.879, 5.986, 7.28], [-6.128, 5.997, 7.304], [-1.946, 1.994, 7.298], [-3.984, 5.971, 8.635], [-4.02, 2.047, 8.736], [-4.073, 9.975, 8.81], [0.068, 6.043, 8.929], [-0.05, 1.987, 8.977], [-4.134, 7.913, 9.949], [-4.057, 3.998, 9.972], [-0.043, 8.082, 10.029], [-3.96, 11.899, 10.179], [-2.131, 7.894, 11.258], [-1.948, 3.993, 11.305], [0.318, 5.323, 11.318], [-6.038, 7.372, 11.36], [-5.871, 4.813, 11.481], [-0.176, 2.416, 11.455], [1.938, 8.329, 11.655], [-2.195, 10.188, 11.759], [-3.286, 5.756, 11.937], [-5.085, 9.237, 13.486], [-6.378, 6.574, 13.475], [-0.966, 7.185, 13.402], [-3.768, 11.79, 13.498], [0.225, 9.799, 13.524], [-2.316, 4.567, 13.573], [-1.002, 2.182, 14.053], [-4.916, 4.309, 14.098], [0.278, 4.781, 14.092], [-3.685, 6.897, 14.206], [1.56, 7.519, 14.245], [-2.493, 9.387, 14.253], [-0.32, 8.414, 15.816], [-4.298, 10.489, 15.81], [-2.931, 3.18, 15.939], [-6.936, 5.181, 16.016], [-1.629, 5.769, 16.045], [-5.679, 7.741, 15.999], [2.319, 8.758, 16.507], [-1.705, 10.754, 16.449], [1.043, 6.194, 16.528], [-2.976, 8.222, 16.597], [-0.23, 3.434, 16.622], [-4.198, 5.428, 16.61], [-2.631, 4.56, 18.255], [-6.594, 6.65, 18.291], [-1.069, 7.282, 18.45], [-5.049, 9.252, 18.358], [0.228, 9.826, 18.291], [-3.86, 11.787, 18.507], [0.117, 4.867, 18.961], [-3.918, 6.819, 18.923], [-1.168, 2.342, 18.919], [-5.209, 4.324, 18.87], [1.56, 7.464, 18.979], [-2.342, 9.566, 19.002], [-0.729, 8.958, 20.602], [-4.987, 10.491, 20.722]]}}], "notes_on_the_results": {"notes": ["in cells 1 and 2 the two interfaces together are rich in the semiconductor's anions, as the search could choose among a face's endings and add atoms; a real contact with fewer to draw on could have another barrier", "in all of its cells the two crystals have mixed, so the interface isn't abrupt: the barrier there is that of the mixed layer found, and not of the contact's own crystal and face, and the interface energy includes the heat of that reaction, as far as this thin cell and short search let it go", "the search could add or remove atoms at the chemical potentials given, as if from a reservoir, and the interface energy includes what that gained; had the two crystals been their only source, with pure elements left over or the alloy's proportions shifted, the same cells would give 0.77 J/m², or less if those elements reacted in turn", "along (001) this ordered alloy is a stack of pure planes, and the search tried only three of each face's four endings, so which parent compound's layer meets the contact, and a surplus of up to a plane, may come from that limit or from only a slight preference"]}, "run_times": ["structure search with the learned potential PET-MAD, 5 runs (150 to 197 atoms): 1,001 to 1,092 s each on 16 vCPUs (AMD EPYC).", "r²SCAN relaxation in our DFT code, 3 runs (150 to 193 atoms): 367 to 1,025 s each on 16 vCPUs (AMD EPYC, Intel Xeon).", "r²SCAN single point in our DFT code (151 atoms): 1,329 s on 16 vCPUs (AMD EPYC).", "r²SCAN single point in our DFT code (150 atoms): 266 s on 16 vCPUs (AMD EPYC)."]}